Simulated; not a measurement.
{"property": "binding energies and charge levels of a defect pair", "host": "silicon", "formula": "Si", "space_group": "Fd-3m", "defect": "In on a site of Si next to an interstitial Li", "symbol": "In_Si–Li_i", "method": "The defects' values and the gaps are calculated by DFT, and not measured. The main ones are the hybrid HSE06's, with r²SCAN's beside them where those were obtained. The program is the DFT code, a plane-wave PAW code, at 420 eV, with one mean-value k-point in each supercell. In every functional the cell is held at r²SCAN's lattice, and the host's sites and the distances between them are r²SCAN's. At each charge r²SCAN relaxed many starts in the small cell (sites, bonds made or broken, spins and random moves), and the best of those in the main cell. HSE06 then relaxed the best few at the charges that might be stable, with further starts where a carrier might settle on one atom. In the main cell the lowest states' energies add r²SCAN's change from that k-point to a 2×2×2 mesh. Charged cells have Kumagai and Oba's correction (Phys. Rev. B 89, 195205), by our own code, with the static permittivity. Band edges are the perfect crystal's in the same functional, a hybrid's from a coarse mesh plus r²SCAN's change to a fine one, and they aren't shifted to the measured gap. As a check of the size, r²SCAN's lowest structures were relaxed again in the large cell. There is no spin–orbit coupling, dispersion term or vibrational energy. Each run's spin is collinear and fixed. Open shells with no net spin were tried only on dangling bonds in a covalent crystal, or where some moments had turned over by themselves. Holes on separate anions were mostly tried only with parallel spins, so their net spin is undecided.", "known_error": "Against 60 measured levels of pairs, most of them in Si and none a deep one in an oxide, this method's HSE06 missed by 0.09 eV on average and by at most 0.42, so close levels or spins may be in the wrong order, and 14 of the 60 came out metastable or at or beyond a band's edge. Against 18 measured binding energies HSE06 missed by 0.21 eV on average and by at most 0.74, nearly always binding too strongly. Other functionals' values weren't checked against measurements. Levels in wide-gap oxides and nitrides are probably less sure, since they move with the share of exact exchange. The large cell moved about 95% of r²SCAN's levels and bindings by 0.09 eV or less, though it tends to move a layered host's further. Searching 61 defects again, with three times the random moves, found a lower state in HSE06 for 5 of them, by 0.2 to 0.5 eV, and at 7 of 183 stable charges.", "definitions": "The two parts are nearest neighbours of their kinds of site, and an interstitial lies beside its partner or on an atom beside it. A binding energy is the separate parts' energy less the pair's, so it's positive where they attract. At a fixed charge the parts share it in the cheapest way that their counted states allow, which may leave a hole (h⁺) or an electron (e⁻) to the crystal. At a given Fermi level each has its own stable charge, and electrons come and go at that level. A neutral defect is the lowest of its neutral state and its charged ones with their carriers given to the crystal, at the band's edge or self-trapped. Each charge has the lowest sites, shape and spin that were found for it, so a level may join states on unlike sites. Levels are thermodynamic. Stable charges, structures and unlabelled values are HSE06's. A level at or just beyond an edge is of a localised state, and may lie inside the real gap, above all where HSE06's is too narrow. Another functional's values are for the same charges, from its own valence band, and may lie outside its own gap. They're left out where no such state was obtained in it, or its lowest isn't counted. A state isn't counted if a carrier has over 30% of its weight spread on the far half of the atoms, so shallow, hydrogen-like levels are missing, and such a donor or acceptor shows as charged across the gap. Nor is one in which the host breaks down at an extreme charge, by joining its anions with more holes than the parts bring or by further atoms leaving their sites, though most that have a milder charge's shape do count, as do most pairs with v_O at +2. Such states weren't searched in full. A state's energy is its cell's less the perfect cell's, with its electrons exchanged at the valence band's top and no reservoir for its atoms. Its nearest atoms are in Å from its middle. An atom's moment is the spin in its share of the cell, which can be a neighbour's dangling bond's. A small v is a vacancy.", "notes_with_values_in_HSE06_unless_they_name_another_method": [], "band_gap_eV": {"HSE06": 1.14, "r2SCAN": 0.77}, "binding_energies": {"at_fixed_charge": [{"reaction": "In_Si(-1) + Li_i(+1) → In_Si–Li_i(0)", "binding_eV": {"HSE06": 0.56, "r2SCAN": 0.54, "r2SCAN_in_the_large_cell": 0.54}}], "by_fermi_level_in_HSE06": [{"fermi_level": "the valence band's top", "reaction": "In_Si(0) + Li_i(+1) + e⁻ → In_Si–Li_i(0)", "binding_eV": {"HSE06": 0.42}}, {"fermi_level": "mid-gap", "reaction": "In_Si(-1) + Li_i(+1) → In_Si–Li_i(0)", "binding_eV": {"HSE06": 0.56}}, {"fermi_level": "the conduction band's bottom", "reaction": "In_Si(-1) + Li_i(+1) → In_Si–Li_i(0)", "binding_eV": {"HSE06": 0.56}}], "between_neutral_defects_in_HSE06": {"binding_eV": {"HSE06": 1.56}, "with_their_carriers_in_the_crystal": ["Li_i(+1)"]}}, "stable_charges_in_HSE06": [0], "charge_transition_levels": [], "parts_alone": {"In_Si": {"stable_charges_in_HSE06": [0, -1], "charge_transition_levels": [{"transition": "(0/-1)", "above_valence_band_eV": {"HSE06": 0.14}, "below_conduction_band_in_HSE06_eV": 1.01}]}, "Li_i": {"stable_charges_in_HSE06": [1], "charge_transition_levels": []}}, "states": [{"method": "HSE06, with r²SCAN's change to the finer mesh in its energy", "charge": 0, "stable_for_fermi_levels_eV": [0.0, 1.14], "net_spin_μB": 0, "structure": "One Li lies between the sites, with 9 Si at 2.49 to 2.77 Å and 1 In at 2.50 Å. One In lies on a 4-fold site of Si, with 4 Si at 2.46 to 2.57 Å and 1 Li at 2.50 Å. Those two atoms are 2.50 Å apart.", "energy_eV": {"HSE06": -5169.313}, "of_which_Kumagai_Oba_correction_eV": 0, "nearest_atoms": ["Li 0.72 0.72 -0.72", "In -0.72 -0.72 0.72", "Si -2.14 -2.14 2.14", "Si 2.19 2.19 0.66", "Si 2.19 -0.66 -2.19", "Si -0.66 2.19 -2.19", "Si -2.04 0.84 -0.84", "Si 0.84 -2.04 -0.84", "Si 0.84 0.84 2.04", "Si 3.49 0.75 -0.75", "Si 0.75 3.49 -0.76", "Si 0.75 0.76 -3.49"], "next_state_found": {"method": "HSE06, with r²SCAN's change to the finer mesh in its energy", "higher_by_eV": {"HSE06": 0.05}, "net_spin_μB": 0, "structure": "One Li lies between the sites, with 9 Si at 2.45 to 2.80 Å and 1 In at 2.73 Å. One In lies on a 4-fold site of Si, with 4 Si at 2.50 to 2.57 Å and 1 Li at 2.73 Å. Those two atoms are 2.73 Å apart."}}], "search": {"charges_tried": [-2, -1, 0, 1, 2], "r2SCAN_relaxations_in_the_small_cell": 238, "r2SCAN_relaxations_in_the_main_cell": 8, "HSE06_relaxations": 2}, "host_crystal": {"lattice": "relaxed in r²SCAN", "primitive_cell_Å": ["0.0000 2.7221 -2.7221", "-2.7221 -2.7221 0.0000", "0.0000 2.7221 2.7221"], "atoms_Å": ["Si -2.0415 0.6805 -2.0416", "Si -0.6805 2.0416 2.0416"], "static_permittivity_in_r2SCAN_xx_yy_zz": [11.7, 11.7, 11.7], "supercells": {"small": {"atoms": 64, "nearest_image_Å": 10.9}, "main": {"atoms": 216, "nearest_image_Å": 16.3, "matrix": [[-3, -6, -3], [-3, 0, 3], [-3, 0, -3]], "k_point": [0.23, -0.23, -0.25]}, "large": {"atoms": 512, "nearest_image_Å": 21.8}}}, "run_times": ["search of many r²SCAN relaxations, four at a time, in the small cell, 9 runs (64 to 65 atoms): 387 to 904 s each on 16 vCPUs (AMD EPYC, Intel Xeon).", "r²SCAN relaxation, in the main cell, 9 runs: 70 to 210 s each on 8 vCPUs (AMD EPYC).", "HSE06 band edges, in the primitive cell (2 atoms): 7 s on 32 vCPUs (AMD EPYC).", "r²SCAN band edges, in the primitive cell, 2 runs (2 atoms): 6 to 14 s each on 32 vCPUs (AMD EPYC).", "HSE06 relaxation, in the main cell, 3 runs: 7 to 8 s each on one H100.", "r²SCAN single point, in the main cell on 2×2×2 k-points, 5 runs: 79 to 125 s each on 16 vCPUs (AMD EPYC, Intel Xeon).", "r²SCAN single point, in the main cell, 2 runs: 70 to 88 s each on 8 vCPUs (AMD EPYC, Intel Xeon).", "r²SCAN relaxation, in the large cell: 113 s on 32 vCPUs (AMD EPYC).", "r²SCAN relaxation, in the large cell: 9 s on one H100."]}